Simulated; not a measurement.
{"formula": "Ba2AlSn2F11", "space_group": "P3_2", "property": "electric field gradients and quadrupole couplings", "method": {"name": "r²SCAN", "program": "dft", "known_error": "In our tests on 74 crystals, 83 quadrupole couplings of various elements lay typically 10% from the measured ones, and within 25% four times in five, though small ones can be far off."}, "notes": ["The gradients are for atoms at rest. Vzz is the tensor's principal value of largest size. A coupling is the size of eQVzz/h, for the isotope's tabulated quadrupole moment Q (Stone, IAEA, INDC(NDS)-0833, 2021). A site's number counts its element's sites in the structure's order.", "Spin–orbit coupling is left out, which can move the gradients at and beside Sn. In our tests it moved some heavy elements' by next to nothing, and Bi's in Bi₂Se₃ by over half.", "The remaining notes are on the crystal's structure and ground state.", "The gap of a halide in r²SCAN is typically 25 to 35% too narrow, by our tests."], "caution": "Some of these results are doubtful; see the notes after them.", "values": {"sites": {"Ba1": {"Vzz_1e21_V_per_m2": 7.48, "asymmetry": 0.71, "isotope": "137Ba", "quadrupole_coupling_size_MHz": 42.7, "highest_NQR_line_MHz": 23.1}, "Ba2": {"Vzz_1e21_V_per_m2": 10.4, "asymmetry": 0.37, "isotope": "137Ba", "quadrupole_coupling_size_MHz": 59.5, "highest_NQR_line_MHz": 30.4}, "Al": {"Vzz_1e21_V_per_m2": 0.77, "asymmetry": 0.73, "Vzz_axis": "towards a neighbouring F", "isotope": "27Al", "quadrupole_coupling_size_MHz": 2.73, "highest_NQR_line_MHz": 0.754}, "Sn1": {"Vzz_1e21_V_per_m2": -22.9, "asymmetry": 0.08}, "Sn2": {"Vzz_1e21_V_per_m2": -27.5, "asymmetry": 0.21}, "F1": {"Vzz_1e21_V_per_m2": 6.6, "asymmetry": 0.55}, "F2": {"Vzz_1e21_V_per_m2": 6.41, "asymmetry": 0.13}, "F3": {"Vzz_1e21_V_per_m2": 6.62, "asymmetry": 0.16}, "F4": {"Vzz_1e21_V_per_m2": 5.5, "asymmetry": 0.4}, "F5": {"Vzz_1e21_V_per_m2": 5.76, "asymmetry": 0.24}, "F6": {"Vzz_1e21_V_per_m2": 5.29, "asymmetry": 0.3}, "F7": {"Vzz_1e21_V_per_m2": 6.04, "asymmetry": 0.24}, "F8": {"Vzz_1e21_V_per_m2": 4.64, "asymmetry": 0.71}, "F9": {"Vzz_1e21_V_per_m2": 8.82, "asymmetry": 0.07}, "F10": {"Vzz_1e21_V_per_m2": 5.78, "asymmetry": 0.16}, "F11": {"Vzz_1e21_V_per_m2": 5.95, "asymmetry": 0.81}}}, "structure": {"cell": {"a": 7.75, "c": 14.889}, "sites": [["Ba", "3a", 0.038, 0.1822, 0], ["Ba", "3a", 0.4735, 0.1171, 0.807], ["Al", "3a", 0.1395, 0.4988, 0.2568], ["Sn", "3a", 0.1046, 0.4025, 0.7457], ["Sn", "3a", 0.3268, 0.2646, 0.5511], ["F", "3a", 0.0674, 0.3497, 0.1573], ["F", "3a", 0.1615, 0.3117, 0.3193], ["F", "3a", 0.2321, 0.604, 0.5624], ["F", "3a", 0.1518, 0.6222, 0.3607], ["F", "3a", 0.0856, 0.6797, 0.2037], ["F", "3a", 0.3227, 0.0887, 0.9689], ["F", "3a", 0.2525, 0.1056, 0.1482], ["F", "3a", 0.2137, 0.2023, 0.712], ["F", "3a", 0.4891, 0.0373, 0.278], ["F", "3a", 0.5416, 0.3311, 0.4483], ["F", "3a", 0.4866, 0.1425, 0.6157]], "relaxed_in": "r²SCAN", "starting_structure": "a calculated one from the Materials Project"}, "ground_state": {"method": "r²SCAN", "program": "dft", "energy_above_hull_meV_per_atom": 48, "magnetic_order": "none"}, "notes_on_the_results": {"notes": ["By Löwdin's projections, Al's p orbital along the axis of Vzz holds 0.38 electrons, and the two across it 0.38 each on average. These counts move charge from anions to cations, so they compare only between sites with like neighbours, and to about 0.03 electron. In our tests an imbalance of under 0.2 electron followed the gradient poorly.", "Where the asymmetry is near 1, Vzz's sign and axis say little.", "The remaining notes are on the crystal's structure and ground state.", "The crystal's relaxation moved far from the starting structure."]}, "run_times": {"this_property": ["r²SCAN single point with electric field gradients (48 atoms, 75 k-points): 21 s on 16 vCPUs (AMD EPYC).", "r²SCAN single point (48 atoms, 75 k-points): 67 s on 16 vCPUs (Intel Xeon).", "Together these used 23 vCPU-minutes."]}}